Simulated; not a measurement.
{"material": "amorphous Si₄₈B₂₇N₂₅ at 2.576 g/cm³", "nominal_atomic_percent": {"B": 27.0, "N": 25.0, "Si": 48.0}, "how_its_cells_were_made": "Learned potentials (NEPs) cooled 6 melts of about 100 atoms (starting temperature 3300 to 3600 K) at 7.4 to 120 K/ps, at the stated density. Of several coolings of each, the amorphous one of lowest energy was annealed by the learned potential PET-MAD. The amorphous ones were 5 from NEP89. VASP, in r²SCAN+rVV10 without spin, then relaxed each glass's atoms at 0 K. Springs hindered gas molecules from forming while it was hot. The density is an input. So fast a quench leaves far more dangling bonds than a real film has, and the composition may really crystallise or unmix.", "remarks": ["Some of these results are doubtful; see the notes after them."], "cell": "Number 5 of 5. One cell's values scatter about the glass's.", "atoms_in_the_cell": {"B": 27, "N": 25, "Si": 48}, "structure": {"method": "A learned potential's quench, last relaxed in r²SCAN+rVV10 by our DFT code.", "cubic_cell_side_angstrom": 10.866, "positions_angstrom": {"B": [[5.05, 1.52, 1.38], [5.47, 4.54, 2.35], [4.59, 4.83, 6.18], [6.85, 1.55, 3.96], [1.13, 2.99, 7.03], [5.79, 0.22, 3.68], [3.17, 5.95, 4.41], [2.75, 2.41, 10.08], [8.79, 1.2, 0.15], [10.19, 7.44, 2.5], [7.54, 0.78, 7.29], [5.02, 9.89, 9.28], [8.88, 8.87, 5.09], [0.38, 8.35, 5.78], [2.28, 9.51, 4.64], [7.62, 10.85, 0.92], [6.64, 9.71, 4.03], [7.74, 1.7, 1.26], [4.13, 10.8, 3.65], [10.19, 3.5, 7.16], [3.1, 9.01, 1.1], [6.49, 1.1, 2.21], [0.55, 5.84, 4.09], [5.11, 8.18, 9.46], [9.4, 7.08, 6.79], [7.73, 2.43, 2.81], [10.04, 4.42, 5.76]], "N": [[10.32, 9.65, 0.32], [5.91, 4.91, 5.56], [3.34, 8.05, 2.09], [1.79, 8.45, 5.52], [10.71, 7.3, 9.77], [3.69, 9.54, 4.34], [1.46, 10.6, 4.14], [3.29, 4.93, 5.43], [8.47, 7.54, 5.64], [9.86, 1.01, 5.27], [10.27, 9.14, 5.03], [9.94, 0.09, 2.73], [8.72, 4.77, 5.26], [2.2, 8.86, 10.82], [10.2, 6.48, 3.59], [7.89, 9.83, 4.73], [0.52, 7.57, 1.7], [8.95, 8.23, 2.3], [7.37, 6.17, 3.33], [10.74, 7.49, 6.86], [6.15, 8.57, 3.25], [0.39, 4.89, 5.13], [1.92, 6.15, 3.63], [4.39, 6.71, 4.17], [2.3, 7.32, 8.13]], "Si": [[2.34, 0.85, 3.15], [2.07, 6.84, 2.05], [4.37, 4.71, 8.16], [4.58, 2.42, 10.65], [1.94, 0.94, 0.15], [5.72, 5.59, 3.93], [4.71, 1.74, 4.58], [7.42, 4.48, 6.45], [9.59, 1.73, 2.2], [2.79, 2.89, 8.19], [4.43, 8.26, 3.45], [5.63, 0.29, 7.69], [3.78, 1.3, 6.79], [10.64, 10.69, 8.21], [1.82, 3.91, 5.4], [6.88, 9.81, 10.18], [2.77, 8.52, 6.98], [7.29, 7.65, 2.29], [6.79, 7.32, 10.85], [8.19, 3.02, 10.1], [10.62, 10.68, 4.28], [5.2, 5.31, 0.58], [2.86, 5.67, 0.21], [10.56, 0.35, 10.47], [8.07, 0.66, 5.33], [2.14, 10.59, 7.7], [1.5, 3.86, 10.5], [9.08, 6.55, 10.13], [5.12, 8.8, 7.37], [9.15, 4.67, 0.68], [8.7, 6.22, 4.41], [4.29, 3.01, 2.56], [5.98, 3.92, 9.7], [0.67, 6.78, 8.28], [0.53, 8.35, 0.14], [7.33, 8.02, 7.21], [0.5, 4.44, 8.42], [10.55, 1.57, 6.77], [8.31, 2.61, 7.74], [9.18, 9.83, 1.61], [8.31, 9.98, 8.16], [3.01, 10.14, 9.8], [8.21, 6.07, 8.04], [0.18, 3.46, 1.57], [3.81, 0.01, 1.48], [3.61, 6.76, 9.19], [1.99, 3.14, 3.13], [7.41, 4.31, 2.23]]}}, "density": {"method": "It's an input.", "g_per_cm3": 2.58}, "pressure": {"method": "The static pressure at that density, in r²SCAN+rVV10 by our DFT code.", "known_error": "It was within 1.5 GPa of VASP's in 19 films. It depends on the quench, and isn't a prediction of a deposited film's stress.", "gpa": 0.1}, "thermal_conductivity": {"method": "Calculated by the harmonic theory of Allen and Feldman, in r²SCAN+rVV10 without spin, by our plane-wave PAW DFT code. That relaxed the cell's atoms again at its volume, to 0.003 eV/Å, and found its force constants by perturbation theory, at 500 eV and the k-point (¼, ¼, ¼). They were interpolated to 4×4×4 wavevectors, with the long-ranged forces of the Born charges. A mode's diffusivity sums its couplings to the others by the heat flux, and we gave that sum's delta function a Gaussian's standard deviation of 1.5 meV, which is four spacings of the lower half of the modes. The modes have Bose–Einstein statistics, and the structure is frozen at every temperature. Anharmonicity, the long free paths of sound waves, any electrons' heat and a film's interfaces are left out.", "known_error": "It failed its check, and can read far too low. For 17 films of silicon nitride, silicon and carbon at room temperature, it gave a median 0.7 of the measured value, and 0.4 to 1.0 for eight in ten. It told them apart no better than one constant does. Hydrogenated silicon came out at a third of the measured value, and a bulk diamond-like carbon at under a tenth. Three carbon films read 0.8 to 1.5 at room temperature, and 0.4 to 0.9 at 100 K.", "cautions": ["Some of these results are doubtful; see the notes after them."], "at_300_k_w_per_m_k": 0.961, "along_x_y_and_z_at_300_k_w_per_m_k": [1.23, 0.777, 0.878], "by_temperature_w_per_m_k": {"100 K": 0.449, "150 K": 0.662, "200 K": 0.804, "250 K": 0.898, "300 K": 0.961, "400 K": 1.04, "500 K": 1.08, "600 K": 1.1}, "notes_on_the_results": {"cautions": ["In this cell, halving or doubling the Gaussian changes the value at 100 K by 14%."]}}, "dielectric_response": {"method": "Perturbation theory in r²SCAN+rVV10 by our DFT code, on a shifted 2×2×2 mesh, with the ions' part from the harmonic modes at Γ. One soft mode can dominate that part in a cell.", "known_error": "These weren't checked against measurements, and defect levels in a quenched cell's gap can inflate them. In 16 cells the electronic constant was a median 7% above that of a method in VASP, and the static one 11%.", "electronic_dielectric_constant": 14.0, "static_dielectric_constant": 18.3, "mean_born_charges_e": {"B": 0.15, "N": -3.06, "Si": 1.5}}, "notes_on_the_results": {"remarks": ["1 of the 6 melts ended with crystallites or stacked layers, and is left out."]}, "run_times": ["r²SCAN+rVV10 relaxation, perturbation theory with a field and Allen–Feldman sums in our DFT code (100 atoms): 601 s on 16 vCPUs (AMD EPYC)."]}